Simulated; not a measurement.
{"formula": "SrLa7Cu4Sn4O24", "space_group": "Pm", "property": "relaxed structure and formation energy", "method": {"name": "r²SCAN", "program": "dft", "known_error": "On oxides and halides in our tests, it missed measured formation enthalpies by 0.07 eV per atom and volumes by 1% on average. Its competing phases and elements may have used any of our builds. Put on one zero, their energies agreed within 0.13 meV per atom in nine of ten, but about one magnetic run in fifty ended in another state."}, "notes": ["A learned potential took the relaxation's first steps, and DFT finished it. No distortion of lower symmetry was looked for, except any that an order of spins or orbitals brings, so the crystal may be unstable against one.", "The values with spin–orbit coupling rest on a further run, with no atom moved and the spins started along c. All the others leave it out.", "The hull is built from a list of measured and predicted phases of these elements, in the same method. Most of those were relaxed by a learned potential and then loosely by DFT, which in a few left the potential's cell as it was.", "In our tests the cohesive energies of 22 transition metals missed by 0.4 eV per atom on average, and a compound carries its elements' errors in proportion.", "The states at the Fermi level are averaged over about 0.1 eV.", "A label such as La1 counts that element's sites, in the structure's order.", "Our list of phases has no other structure of this formula, so none was compared.", "The relaxed crystal is itself among the listed phases, one from the Materials Project.", "Without a U, r²SCAN can turn an insulating oxide or halide with moments into a metal.", "r²SCAN can give a metal moments that are too large, or that the real one lacks, and can choose the wrong order."], "values": {"formation_energy_eV_per_atom": -2.541, "energy_above_hull_meV_per_atom": 27, "cohesive_energy_eV_per_atom": 5.69, "band_gap_eV": 0.0, "states_at_fermi_level_per_eV_per_atom": 0.19, "unenhanced_sommerfeld_coefficient_mJ_per_K2_per_mol_of_atoms": 0.45, "density_g_per_cm3": 7.01, "volume_Å3_per_atom": 12.88, "magnetic_order": "antiferromagnetic", "kind_of_order_is_decided_in_this_method": true, "net_moment_μB_per_formula_unit": 0.0, "formation_energy_with_spin_orbit_eV_per_atom": -2.54, "band_gap_with_spin_orbit_eV": 0.0, "states_at_fermi_level_with_spin_orbit_per_eV_per_atom": 0.19, "dimensions_of_bonding": 3, "is_polar": true, "nearest_neighbours_Å": {"Cu–O": 1.96, "Sn–O": 2.03, "La–O": 2.38, "Sr–O": 2.46}, "neighbours": {"Sr": "11 O at 2.46 to 3.24 Å and 2 Cu at 3.25 Å [1 more O at 3.70 Å]", "La1 and La4": "8 O at 2.44 to 2.70 Å [more O from 3.37 Å]", "La2 and La7": "9 O at 2.38 to 2.91 Å", "La3 and La6": "10 O at 2.46 to 3.10 Å [2 more O at 3.52 to 3.53 Å]", "La5": "11 O at 2.38 to 3.15 Å [1 more O at 3.71 Å]", "Cu1 and Cu2": "6 O (4 at 1.96 to 2.00 and 2 at 2.24 to 2.34 Å) [CuO₆ octahedron, uneven bonds, angles 84 to 98°]", "Sn1 and Sn2": "6 O at 2.03 to 2.09 Å [SnO₆ octahedron, angles 83 to 98°]", "O1": "2 Cu at 1.96 Å (171° apart), 3 La (1 at 2.44, 1 at 2.81 and 1 at 3.08 Å) and 1 Sr at 2.46 Å", "O2": "2 Sn at 2.07 Å (141° apart), 1 La at 2.46 Å and 1 Sr at 2.61 Å", "O3, O5 and O8": "2 Sn at 2.06 to 2.09 Å (140 to 143° apart) and 2 La at 2.46 to 2.71 Å", "O4": "2 Cu at 1.98 Å (162° apart), 3 La (1 at 2.47, 1 at 2.49 and 1 at 2.92 Å) and 1 Sr at 2.98 Å", "O6 and O7": "2 Cu at 1.98 Å (164 to 165° apart) and 4 La (2 at 2.38 to 2.53 and 2 at 2.90 to 3.10 Å)", "O9 and O14": "1 Sn at 2.03 to 2.04 Å, 1 Cu at 2.24 to 2.31 Å, 2 La at 2.38 to 2.77 Å and 1 Sr at 2.49 to 2.78 Å", "O10": "1 Sn at 2.04 Å, 1 Cu at 2.34 Å and 3 La (1 at 2.38 and 2 at 2.70 Å)", "O11": "2 Cu at 1.98 and 1.99 Å (160° apart) and 3 La (1 at 2.48 and 2 at 2.64 Å)", "O12": "2 Sn at 2.06 and 2.07 Å (144° apart) and 3 La (1 at 2.48, 1 at 2.93 and 1 at 3.13 Å)", "O13": "1 Sn at 2.06 Å, 1 Cu at 2.30 Å and 3 La (1 at 2.42, 1 at 2.60 and 1 at 2.79 Å)", "O15": "2 Sn at 2.06 Å (141° apart), 2 La at 2.49 and 2.84 Å and 1 Sr at 3.24 Å", "O16": "2 Cu at 1.99 and 2.00 Å (157° apart), 3 La (1 at 2.47, 1 at 2.61 and 1 at 2.64 Å) and 1 Sr at 3.15 Å"}, "shortest_distances_of_other_pairs_Å": {"La–Cu": 3.16, "La–Sn": 3.4, "Sr–Sn": 3.47, "Sr–La": 3.7, "La–La": 3.71, "Sn–Sn": 3.89, "Cu–Cu": 3.9}, "lowest_mixture_of_other_formulas": [{"formula": "La2Sn2O7", "space_group": "Fd-3m", "share_of_atoms": 0.412, "formation_energy_eV_per_atom": -2.813, "structure_is_from": "the Materials Project"}, {"formula": "La2CuO4", "space_group": "I4/mmm", "share_of_atoms": 0.263, "formation_energy_eV_per_atom": -2.874, "structure_is_from": "the Materials Project"}, {"formula": "LaCu2O4", "space_group": "C2/c", "share_of_atoms": 0.175, "formation_energy_eV_per_atom": -1.852, "structure_is_from": "the Materials Project"}, {"formula": "SrSnO3", "space_group": "Pnma", "share_of_atoms": 0.125, "formation_energy_eV_per_atom": -2.482, "structure_is_from": "the Materials Project"}, {"formula": "CuO", "space_group": "C2/c", "share_of_atoms": 0.025, "formation_energy_eV_per_atom": -0.771, "structure_is_from": "the Materials Project"}], "energy_above_that_mixture_meV_per_atom": 27}, "structure": {"cell": {"a": 7.818, "b": 7.821, "c": 8.425, "beta": 91.08}, "sites": [["Sr", "1a", -0.0016, 0, 0.0006], ["La", "1a", 0.0039, 0, 0.4399], ["La", "1a", 0.49, 0, 0.4325], ["La", "1a", 0.5081, 0, 0.9926], ["La", "1b", 0.4468, 0.5, 0.02], ["La", "1b", 0.4472, 0.5, 0.4686], ["La", "1b", 0.9392, 0.5, 0.475], ["La", "1b", 0.9562, 0.5, 0.0337], ["Cu", "2c", 0.2242, 0.2493, 0.2311], ["Cu", "2c", 0.7245, 0.2497, 0.2322], ["Sn", "2c", 0.2224, 0.2489, 0.7341], ["Sn", "2c", 0.7246, 0.2497, 0.7344], ["O", "1a", 0.2069, 0, 0.2227], ["O", "1a", 0.258, 0, 0.8107], ["O", "1a", 0.6477, 0, 0.7], ["O", "1a", 0.7477, 0, 0.2631], ["O", "1b", 0.1934, 0.5, 0.6523], ["O", "1b", 0.2496, 0.5, 0.2509], ["O", "1b", 0.6975, 0.5, 0.2095], ["O", "1b", 0.803, 0.5, 0.7655], ["O", "2c", 0.1765, 0.3048, 0.9648], ["O", "2c", 0.2764, 0.2024, 0.5018], ["O", "2c", 0.4742, 0.2237, 0.1977], ["O", "2c", 0.4746, 0.3037, 0.7915], ["O", "2c", 0.6778, 0.2961, 0.4971], ["O", "2c", 0.761, 0.211, 0.9716], ["O", "2c", 0.9721, 0.2017, 0.6655], ["O", "2c", 0.9744, 0.2785, 0.2698]], "relaxed_in": "r²SCAN", "before_relaxation": {"source": "a calculated one from the Materials Project", "space_group": "Pm", "cell": {"a": 7.902, "b": 7.897, "c": 8.517, "beta": 91.28}, "sites": [["Sr", "1a", 0, 0, 0], ["La", "1a", 0.0061, 0, 0.4397], ["La", "1a", 0.4904, 0, 0.4304], ["La", "1a", 0.5125, 0, 0.9897], ["La", "1b", 0.4421, 0.5, 0.0209], ["La", "1b", 0.4479, 0.5, 0.4666], ["La", "1b", 0.9376, 0.5, 0.4782], ["La", "1b", 0.9551, 0.5, 0.0353], ["Cu", "2c", 0.2238, 0.2491, 0.2318], ["Cu", "2c", 0.7243, 0.2498, 0.2317], ["Sn", "2c", 0.2234, 0.2491, 0.7341], ["Sn", "2c", 0.7244, 0.2498, 0.7343], ["O", "1a", 0.2052, 0, 0.2237], ["O", "1a", 0.2568, 0, 0.8146], ["O", "1a", 0.6477, 0, 0.6945], ["O", "1a", 0.7506, 0, 0.2678], ["O", "1b", 0.198, 0.5, 0.6489], ["O", "1b", 0.2525, 0.5, 0.2517], ["O", "1b", 0.6946, 0.5, 0.2058], ["O", "1b", 0.8029, 0.5, 0.7701], ["O", "2c", 0.1735, 0.3077, 0.966], ["O", "2c", 0.2795, 0.2002, 0.5014], ["O", "2c", 0.4746, 0.2205, 0.1963], ["O", "2c", 0.4746, 0.2986, 0.8015], ["O", "2c", 0.6749, 0.3009, 0.4985], ["O", "2c", 0.7646, 0.2059, 0.971], ["O", "2c", 0.9727, 0.2048, 0.6596], ["O", "2c", 0.9738, 0.2825, 0.2723]]}}, "notes_on_the_results": {"notes": ["Through its 11 O, Sr shares faces with 4 La, 4 Cu and 2 Sn, edges with 2 La and 2 Sn, and corners with 8 La. Through its 8 to 11 O, each La shares faces with 0 to 2 Sr, 1 to 4 La, 2 to 4 Cu and 0 to 2 Sn, edges with 0 to 1 Sr, 0 to 3 La, 0 to 2 Cu and 2 Sn, and corners with 0 to 4 Sr, 5 to 9 La and 0 to 2 Sn. Through its 6 O, each Cu shares faces with 1 Sr and 5 La, edges with 2 La, and corners with 4 Cu (Cu–O–Cu 157 to 171°) and 2 Sn. Through its 6 O, Sn1 shares faces with 1 Sr and 1 La, edges with 4 La, and corners with 2 La, 2 Cu and 4 Sn (Sn–O–Sn 140 to 144°). Through its 6 O, Sn2 shares faces with 2 La, edges with 1 Sr and 3 La, and corners with 2 La, 2 Cu and 4 Sn (Sn–O–Sn 141 to 144°).", "The formation energy is relative to fcc Sr (ferromagnetic in r²SCAN, unlike the real metal; the moments lower that metal by about 8 meV per Sr atom), double hcp La, fcc Cu, grey Sn and O₂ molecules.", "Its Fermi level lies about 0.2 eV below a gap of about 0.5 eV, with 1 hole between them for every 40 atoms."]}, "run_times": {"relaxation_and_ground_state": ["The learned potential PET-MAD, first guess at the structure, which DFT may not use (40 atoms): 21 s on 4 vCPUs (AMD EPYC).", "r²SCAN single point (40 atoms, 3×3×3 k-mesh, spin-polarised): 53 s on 16 vCPUs (AMD EPYC).", "r²SCAN single point, 2 runs (40 atoms, spin-polarised): 4 s (54 k-points, light settings) and 10 s (200 k-points) on one H100 GPU.", "r²SCAN single point, 4 runs (80 atoms, 3×3×3 k-mesh, spin-polarised, light settings): 3.2 to 13 min each on 4 vCPUs, summing to 27 min.", "r²SCAN relaxation (40 atoms, 90 k-points, spin-polarised, 8 steps): 6.8 min on 16 vCPUs (AMD EPYC).", "r²SCAN single point, 35 runs: from 21 s (40 atoms, 54 k-points, light settings) to 4.0 min (40 atoms, 192 k-points, spin-polarised) on 16 vCPUs, summing to 47 min.", "r²SCAN relaxation, 2 runs (spin-polarised): 1.9 min (80 atoms, 18 k-points, 6 steps) and 4.2 min (40 atoms, 90 k-points, 7 steps) on 16 vCPUs (AMD EPYC).", "r²SCAN single point with band energies (40 atoms, 192 k-points, bands at 238 k-points, spin-polarised): 8.3 min on 16 vCPUs (AMD EPYC).", "r²SCAN single point with density of states (40 atoms, 36 k-points, 288-point k-mesh for the density of states, spin-polarised): 2.4 min on 16 vCPUs (AMD EPYC).", "r²SCAN+SOC single point with density of states (40 atoms, 36 k-points, 288-point k-mesh for the density of states): 6.8 min on 16 vCPUs (AMD EPYC).", "Together these used 23 vCPU-hours and 14 s of an H100."]}}